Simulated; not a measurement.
{"step": "HfCpCl3* → HfCpCl2* + Cl*", "abbreviations": {"Cp": "cyclopentadienyl, C5H5"}, "face": "HfN(100)", "about": "Part of a network of reactions for the thermal atomic layer deposition of HfN on itself. The slab was cut from the crystal at rev-vdW-DF2's lattice (a = 4.529 Å), and is 6.9 Å thick, with its lowest 50% of atoms held and Hf and N outermost. In rev-vdW-DF2 it had the lowest surface energy of 6 endings with the film's own formula, of 6 low-index faces that aren't polar, each in its smallest cell. In rev-vdW-DF2's tests of this slab with Cl, CO and an adatom, a finer k-mesh than the energies' moved an energy of adsorption by up to 0.02 eV (1.1%), a wider cell (where the site was the same) by 0.01 eV (0.6%), and more held layers by 0.07 eV (3.0%), where the percentages are of those energies' mean size. Its low work function can bring the program's warning of density in the vacuum, but 7.5 Å more vacuum moved the energies of NH₃, NH₂ and Br by at most 0.001 eV (0.1% of their binding). Vibrations are taken on a rigid slab, so by the reduced mass the stretch of a bond to one of its N, other than H's, can be a quarter or more too low.", "method": "Plane-wave PAW DFT in our DFT code. rev-vdW-DF2 made the structures and vibrations, from starts that learned potentials proposed, and r²SCAN+rVV10, optB88-vdW and RPBE are single points on those structures. optB88-vdW is close kin to rev-vdW-DF2, so their agreement shows little, and RPBE has no dispersion, so it binds large fragments too weakly. A star marks what is adsorbed. Each fragment is alone in its cell on a clean face, where a film that grows is crowded and rough. Energies are electronic, with no zero-point energy unless they say so. The slab is Hf40N40, with its lowest 40 atoms held, in a cell of 1.03 nm² by 25 Å, with a dipole correction. Its k-mesh is 2×2 shifted for structures and 3×3 for energies, which are extrapolated from a Gaussian smearing of 0.2 eV. Each energy had a search for lower electronic states. rev-vdW-DF2's also tested for a magnet, and the other methods have spin only where it found one. Wavenumbers are with the slab held still, so by the reduced mass the stretch of a bond to one of its atoms is too low, by up to about half where that atom is much the lighter. Reactants and products are each at their lowest found, and apart, from runs that aren't among those timed here. For a metal complex that any cycle doses, a whole silane, H2, O2, O3 and N2O, that is only among the forms in which it lands from the gas. Free molecules and solids were relaxed in rev-vdW-DF2 too, in cells and meshes of their own, and each method has one cutoff for them and the slab. Atoms count as bonded within 1.22 times the sum of their covalent radii plus 0.1 Å, and hollows of different stacking aren't told apart.", "search": "The learned potential PET-MAD began 18 scans and 40 guesses with the bonds half made, and refined the lowest, which it also tried at 24 other places. Another learned potential climbed from 32 copies of the lowest tops. DFT tried 1 of the lowest paths, and a lower one may exist. Moves between sites and conformers are taken to be faster than the step. One calculator jumped between all these structures, which is the likely cause of any warning on its trajectory's energy.", "known_errors": ["Against 15 barriers of small molecules on Ru, Rh, Ir and NiAl, derived from measurements (three are those of functionals that match molecular beams, one of them RPBE), the mean absolute error was 0.41 eV (46% of the mean size) in rev-vdW-DF2, 0.50 (55%) in r²SCAN+rVV10, 0.35 (39%) in optB88-vdW and 0.16 (18%) in RPBE. On average rev-vdW-DF2 put the 7 from the gas 0.56 eV (77%) too low, the 5 splittings on the surface 0.29 eV (31%) too low and the 3 recombinations 0.28 eV (22%) too high. In rev-vdW-DF2, 29 differences between them of over 0.2 eV (0.87 on average) were 58% off, and 86% had the right sign. So rev-vdW-DF2 missed our pass mark (0.2 eV and 25%, with differences under 50% off and 85% right in sign). RPBE met it. Trends between faces are barely tested. No measured case had a halogen, a precursor or a large ligand, or was on Mo or a silicide.", "In all 26 whole reactions that were checked against tabulated enthalpies (of metal halides, carbonyls and RuO₄), all four methods put the way from the gaseous precursor to the film too far uphill, by a mean 1.6 to 1.9 eV a molecule (47% to 57% of the mean size). Their spread doesn't show this error, and how it's shared among the steps is unknown.", "A random 162 steps were searched again on PET-MAD alone, about three times as hard and from another seed. In rev-vdW-DF2 its top was over 0.1 eV lower (about 14% of a typical barrier) in 24, and that much higher in 11. Only 10 of the lower ones were converged saddles that lead to the products, and those were at most 0.5 eV lower.", "As a test of the program alone, VASP made r²SCAN+rVV10 single points on the same structures for 1099 steps of smaller fragments without spin. Its barriers differed from our DFT code's by a mean 0.004 eV (0.6% of their mean size), and by at most 0.03."], "outcome": "The top is a saddle that was converged on DFT's forces, with a negative curvature along its mode. DFT relaxations from its two sides gave the structures before and after it. Those could stop at 0.05 eV/Å, so either may be a shelf and no true minimum.", "top_above_the_reactants_eV": {"rev-vdW-DF2": 0.31, "r²SCAN+rVV10": 0.32, "optB88-vdW": 0.3, "RPBE": 0.3, "range": "0.02 eV, 7% of their mean size (0.02 eV without RPBE)"}, "top_above_the_free_molecule_eV": {"rev-vdW-DF2": -3.16, "r²SCAN+rVV10": -3.74, "optB88-vdW": -3.37, "RPBE": -1.13, "range": "2.61 eV, 92% of their mean size (0.58 eV without RPBE)", "signs": "agree"}, "reaction_energy_eV": {"rev-vdW-DF2": -0.01, "r²SCAN+rVV10": -0.07, "optB88-vdW": -0.04, "RPBE": -0.37, "range": "0.36 eV, 294% of their mean size (0.06 eV without RPBE)", "signs": "too near zero to tell"}, "rates": {"about": "By transition-state theory, at kT/h over the highest in free energy of the top and the two sides, with no tunnelling, diffusion or count of equivalent paths. Where two fragments meet, a constant is per site, and is to be multiplied by both coverages. The adsorbate's atoms vibrate harmonically on a rigid slab, with imaginary modes and those under 50 cm⁻¹ raised to that, which understates the entropy of what is loosely bound.", "°C": [200, 300, 400], "forward": {"rev-vdW-DF2_zero_point_change_to_the_top_eV": -0.02, "rev-vdW-DF2_prefactor_over_the_top_at_300_°C_per_s": "3.3e+12", "log10_rate_constant_per_s": {"rev-vdW-DF2": [9.4, 9.9, 10.3], "r²SCAN+rVV10": [9.3, 9.9, 10.3], "optB88-vdW": [9.5, 10.0, 10.4], "RPBE": [9.5, 10.0, 10.4], "range": [0.2, 0.1, 0.1], "range_without_RPBE": [0.2, 0.1, 0.1]}}, "backward": {"rev-vdW-DF2_zero_point_change_to_the_top_eV": 0.02, "rev-vdW-DF2_prefactor_over_the_top_at_300_°C_per_s": "2.6e+11", "log10_rate_constant_per_s": {"rev-vdW-DF2": [7.8, 8.4, 8.8], "r²SCAN+rVV10": [7.0, 7.8, 8.3], "optB88-vdW": [7.6, 8.2, 8.7], "RPBE": [4.0, 5.3, 6.2], "range": [3.8, 3.1, 2.6], "range_without_RPBE": [0.8, 0.6, 0.5]}}, "from_the_gas": {"about": "Of an ideal gas that is trapped at every collision, and then either leaves or takes this step, on 15 sites a nm².", "collisions_per_site_and_s_at_10_Pa": [4300.0, 3900.0, 3600.0], "log10_chance_per_collision": {"rev-vdW-DF2": [0.0, 0.0, 0.0], "r²SCAN+rVV10": [0.0, 0.0, 0.0], "optB88-vdW": [0.0, 0.0, 0.0], "RPBE": [0.0, 0.0, 0.0], "range": [0.0, 0.0, 0.0], "range_without_RPBE": [0.0, 0.0, 0.0]}}}, "in_rev-vdW-DF2": {"apart": {"HfCpCl3*": "Hf to 4 Hf and 1 N; C to 1 Hf; Cl to 1 Hf (×3)", "HfCpCl2*": "Hf to 4 Hf and 1 N; Cl to 1 Hf (×2)", "Cl*": "Cl to 1 Hf"}, "along_the_path": {"before": {"eV_against_the_top_on_the_structures_mesh": -0.31, "parting_Hf1–Cl12_Å": 2.61, "bonded": "Hf to 4 Hf and 1 N; C to 1 Hf; Cl to 1 Hf (×3)"}, "top": {"eV_against_the_top_on_the_structures_mesh": 0.0, "parting_Hf1–Cl12_Å": 3.34, "bonded": "Hf to 4 Hf and 1 N; C to 1 Hf; Cl to 2 Hf; Cl to 1 Hf (×2)"}, "after": {"eV_against_the_top_on_the_structures_mesh": -0.31, "parting_Hf1–Cl12_Å": 4.76, "bonded": "Hf to 4 Hf and 1 N; Cl to 1 Hf (×3)"}}, "at_the_top": {"bonds_to_the_slab_Å": {"Hf1–N(s)": [2.26], "Hf1–Hf(s)": [3.16, 3.21, 3.28, 3.31], "C2–Hf(s)": [2.85], "Cl12–Hf(s)": [2.65, 3.03], "Cl13–Hf(s)": [2.58], "Cl14–Hf(s)": [2.54]}, "own_bonds_Å": {"Hf1–C2": 2.45, "Hf1–C4": 2.44, "C2–C4": 1.44, "Hf1–C6": 2.47, "C4–C6": 1.42, "Hf1–C8": 2.52, "C6–C8": 1.42, "Hf1–C10": 2.52, "C2–C10": 1.43, "C8–C10": 1.42, "Hf1–Cl13": 2.54, "Hf1–Cl14": 2.53}, "bader_charge_e": -1.06, "bader_charges_e": {"Hf1": 1.69, "C2": -0.28, "C4": -0.18, "C6": -0.15, "C8": -0.14, "C10": -0.12, "Cl12": -0.73, "Cl13": -0.71, "Cl14": -0.69}, "work_function_eV": {"clean": 2.87, "with_it": 3.35}, "d_band_centre_of_the_bonded_atoms_when_clean_eV": 1.44, "largest_move_of_a_slab_atom_Å": 0.16, "wavenumbers_cm-1": "67i 50 60 85 90 94 125 130 135 148 192 214 228 253 265 268 281 295 586 594 758 776 794 822 834 864 890 969 995 1041 1052 1101 1231 1332 1350 1403 1411 2982 3134 3143 3148 3157", "structure_Å": "Hf1 0.00 0.00 2.27; C2 -0.81 -2.25 2.81; H3 -1.30 -3.01 2.19; C4 0.59 -2.20 3.13; H5 1.37 -2.78 2.65; C6 0.76 -1.31 4.23; H7 1.70 -1.05 4.69; C8 -0.53 -0.82 4.60; H9 -0.73 -0.11 5.39; C10 -1.49 -1.41 3.74; H11 -2.55 -1.21 3.75; Cl12 3.30 -0.51 2.33; Cl13 1.14 2.25 2.57; Cl14 -2.15 1.32 2.51; Hf(s) 1.03 2.17 -0.01; Hf(s) 2.09 -0.90 0.01; Hf(s) -2.05 1.14 -0.02; Hf(s) -1.00 -1.92 -0.02; N(s) 0.03 0.15 0.02; Hf(s) 5.03 0.11 -0.08"}}, "run_times": ["a search for a fragment's poses with the learned potential PET-MAD (94 atoms): 861 s on 16 vCPUs (AMD EPYC).", "a search for a step's saddles with the learned potential PET-MAD (94 atoms): 988 s on 16 vCPUs (AMD EPYC).", "rev-vdW-DF2 search for a saddle and its ends in our DFT code, with the learned potential PET-MAD choosing the steps (94 atoms): 1,855 s on 16 vCPUs (Intel Xeon).", "rev-vdW-DF2 relaxation of a slab in our DFT code (80 atoms): 41 s on 16 vCPUs (AMD EPYC).", "rev-vdW-DF2 single point on a slab in our DFT code, with a search for lower electronic states, 3 runs (80 to 94 atoms): 50 to 1,439 s each on 16 vCPUs (AMD EPYC, Intel Xeon).", "r²SCAN+rVV10 single point on a slab in our DFT code, with a search for lower electronic states, 2 runs (80 to 94 atoms): 185 to 245 s each on 16 vCPUs (AMD EPYC).", "optB88-vdW single point on a slab in our DFT code, with a search for lower electronic states, 2 runs (80 to 94 atoms): 64 to 68 s each on 16 vCPUs (AMD EPYC).", "RPBE single point on a slab in our DFT code, with a search for lower electronic states, 2 runs (80 to 94 atoms): 60 to 67 s each on 16 vCPUs (AMD EPYC).", "searches for saddles and their ends with a learned potential, and not DFT (94 atoms): 22 s on one shared H100.", "rev-vdW-DF2 force constants of an adsorbate by finite differences in our DFT code, 3 runs (94 atoms): 491 to 1,160 s each on 16 vCPUs (AMD EPYC, Intel Xeon)."]}